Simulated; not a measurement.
{"formula": "BS", "space_group": "R-3m", "property": "refractive index and optical absorption", "method": {"name": "r²SCAN+rVV10 by independent particles, moved to HSE06's gap, without excitons, local fields, phonons or spin–orbit coupling", "program": "dft", "known_error": "In our tests on 54 crystals with direct gaps over 1.2 eV, it missed the refractive index measured below the gap by 3% on average, while Abbe numbers were about a quarter too high, and absorption near the edge was often only half the measured."}, "notes": ["Local fields would lower the index and the absorption most for light polarised perpendicular to its layers. In our tests on four layered semiconductors, that index less the one within the layers was 0.2 to 0.6 too high, so a large birefringence may be half the real one, and a small one many times too small or of the wrong sign.", "The onsets share the error of HSE06's gap. In our tests on 150 semiconductors to which it gave 1 to 4 eV, HSE06 missed the measured gap by 0.3 eV on average, and was up to about 1 eV too narrow in ionic ones.", "Coordinates of k are in the reciprocal axes of the conventional cell.", "The remaining notes are on the crystal's structure and ground state.", "The gap in r²SCAN+rVV10 is typically 20 to 30% too narrow, by our tests."], "values": {"refractive_index_at_long_wavelengths": 2.41, "electronic_permittivity": 5.82, "refractive_index_at_589_nm": 2.49, "refractive_index_at_589_nm_by_polarisation": {"across c": 2.62, "along c": 2.2}, "birefringence_at_long_wavelengths": 0.383, "birefringence_at_589_nm": 0.42, "abbe_number": 27, "onset_of_direct_absorption_at_1_per_μm_eV": 4.28, "onset_above_band_gap_eV": 1.33, "onset_of_direct_absorption_at_10_per_μm_eV": 4.69, "direct_absorption_at_589_nm_per_μm": 0, "efficiency_of_an_ideal_solar_cell_0.5_μm_thick_by_direct_absorption_percent": 0.0}, "structure": {"cell": {"a": 3.05, "c": 20.446}, "sites": [["B", "6c", 0, 0, 0.0415], ["S", "6c", 0, 0, 0.251]], "relaxed_in": "r²SCAN+rVV10", "starting_structure": "a calculated one from the Open Quantum Materials Database"}, "ground_state": {"method": "r²SCAN+rVV10", "program": "dft", "energy_above_hull_meV_per_atom": 0, "magnetic_order": "none"}, "notes_on_the_results": {"notes": ["Every transition is moved up by 0.87 eV, which makes the least direct gap 4.27 eV, as in HSE06. The band gap in HSE06 is 2.95 eV, and without phonons nothing is absorbed between the two.", "The transition across r²SCAN+rVV10's least direct gap, at the zone-boundary point k = (0, 0, 1.5), is allowed: its Kane energy 2|p|²/m is 1.38 eV, as a mean over polarisations (2.1 across c and 0.00 along c). That is summed over the 2 transitions within about 0.03 eV of the lowest.", "The polarisations' onsets lie close together: their spread, from where one reaches 1 per μm to where all do, is 0.07 eV.", "Up to 11 eV, the mean ε₂, smoothed, has peaks of 17 at 7.6 eV and 17 at 8.2 eV.", "Sunlight (AM1.5G) offers 2.1 mA/cm² above the band gap of 2.95 eV, of which a film 500 nm thick on a mirror, with no reflection at its front, absorbs 0.0 by direct transitions. With only the radiative loss of a perfect absorber with that gap, a film's efficiency would be 0.0%. With so indirect a gap a real film also absorbs with a phonon's help, as silicon does, and could be far more efficient.", "The remaining notes are on the crystal's structure and ground state.", "The crystal's relaxation began in space group C2/m with 4 atoms in the primitive cell, and ended within 0.03 Å of the higher symmetry of space group R-3m."]}, "run_times": {"this_property": ["HSE06 single point with band energies (4 atoms, 200 k-points, bands at 3 k-points): 7 s on 16 vCPUs (AMD EPYC).", "r²SCAN+rVV10 single point with independent-particle optics, 2 runs (4 atoms, 432 k-points): 4 s (1 k-point for the optics, 8 empty bands) and 21 s (13 empty bands) on 4 vCPUs (AMD EPYC).", "Together these used 3.5 vCPU-minutes."]}}